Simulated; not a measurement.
{"formula": "TlPr(SeO4)2", "space_group": "R-3", "property": "effective masses", "method": {"name": "r²SCAN without spin–orbit coupling or phonons, as the bare bands' conductivity masses, averaged over each edge's carriers at 300 K", "program": "Our DFT code and BoltzTraP2 26.3.1"}, "notes": ["A carrier's mass is the harmonic mean over directions.", "The distance to the next band is the least at one k-point, among the states within 0.1 eV of the edge.", "Spin–orbit coupling on its heavy atoms can change the masses markedly.", "Real 4f levels, which are left out, can lie within the gap, and then take the place of a band edge.", "Coordinates of k are in the reciprocal axes of the conventional cell.", "The remaining notes are on the crystal's structure and ground state.", "Pr is calculated as trivalent, with its 4f electrons held in the core, so their moment and levels are left out. Its PAW file is pslibrary's, regenerated with an added f projector that was set by agreement with VASP.", "Pr's filled 4f level can really lie above the anions' bands, and narrow the gap greatly.", "The gap in r²SCAN is usually too narrow, unless a real 4f level lies inside it.", "The ground state's values with spin–orbit coupling are our DFT code's without it, plus the changes that VASP finds in r²SCAN, since our DFT code can't add it with our PAW files that hold 4f electrons in the core."], "caution": "Some of these results are doubtful; see the notes after them.", "values": {"electron_mass_mₑ": 1.3, "electron_masses_by_direction_mₑ": {"in the ab plane": 1.2, "along c": 1.7}, "electron_density_of_states_mass_mₑ": 2.7, "effective_density_of_conduction_states_at_300_K_per_cm3": 1.1e+20, "conduction_bottom_at": "zone-boundary point k = (0.5, 0, 0.5)", "distance_to_the_next_conduction_band_eV": 0.73, "hole_mass_mₑ": 6.5, "hole_masses_by_direction_mₑ": {"in the ab plane": 5.0, "along c": 16}, "hole_density_of_states_mass_mₑ": 15, "effective_density_of_valence_states_at_300_K_per_cm3": 1.4e+21, "valence_top_at": "near k = (0.02, 0.42, 0.29)", "distance_to_the_next_valence_band_eV": 0.23}, "structure": {"cell": {"a": 5.425, "c": 23.721}, "sites": [["Tl", "3a", 0, 0, 0], ["Pr", "3b", 0, 0, 0.5], ["Se", "6c", 0, 0, 0.2515], ["O", "6c", 0, 0, 0.3196], ["O", "18f", 0.0024, 0.2859, 0.2262]], "relaxed_in": "r²SCAN", "starting_structure": "a calculated one from the Alexandria database"}, "ground_state": {"method": "r²SCAN", "program": "our DFT code", "energy_above_hull_meV_per_atom": 0, "magnetic_order_without_4f_moments": "none"}, "notes_on_the_results": {"notes": ["HSE06 puts the valence top at zone-boundary point k = (0.5, 0, 0.5), so the holes' masses may differ from these."], "on_the_method": {"known_error": "We have no test on bands as narrow as its holes', whose masses depend strongly on the functional, and whose real carriers often hop as small polarons."}}, "run_times": {"this_property": ["Our DFT code, r²SCAN single point with band energies, 2 runs (12 atoms, 49 k-points): 6 s (bands at 1 k-point) and 14 s (bands at 46 k-points) on 4 vCPUs (Intel Xeon).", "Our DFT code, r²SCAN single point with band energies, 4 runs (12 atoms, 49 k-points): from 13 s to 33 s (both of those: bands at 320 k-points) on 16 vCPUs, summing to 81 s.", "BoltzTraP2, band interpolation and Boltzmann transport (12 atoms, 6 bands, 561 irreducible k-points): 5 s on 4 vCPUs (AMD EPYC).", "Together these used 23 vCPU-minutes."]}}